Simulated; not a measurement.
{"title": "On bare monoclinic ZrO₂(-111), NbCl₅ converts the oxide: one Zr atom leaves with Cl ligands, and the rest of the reagent stays", "sort": "conversion", "process": "A model of a step in thermal atomic layer etching. Materials and reagents are varied systematically, so this pair needn't be a known or workable etch.", "surface": "bare monoclinic ZrO₂(-111). The reacting atom is one of the top Zr atoms, chosen for its low coordination. It starts with 6 O as neighbours.", "notation": "Each energy is that of its equation's right side less the left, so it's negative where energy is released. What isn't in square brackets is a gas.", "series": [{"series": "On oxides, NbCl₅ converts the oxide: a metal atom leaves with Cl ligands, and the rest of the reagent stays", "what_changes": "the surface", "here": "bare monoclinic ZrO₂(-111)"}, {"series": "On bare monoclinic ZrO₂(-111), a reagent converts the oxide: one Zr atom leaves with Cl ligands, and the rest of the reagent stays", "what_changes": "the reagent", "here": "NbCl₅"}], "method": {"slab": "The slab was cut from the bulk crystal, with 3 trilayers, of which the lowest is held. Its back is bare and relaxed. For this record DFT relaxed all but the 36 held atoms of the slab's 108 (Zr₃₆O₇₂), in a periodic cell of 11.97 by 12.18 Å at 114° (1.33 nm²) that is 27.5 Å high.", "dft": "Plane-wave PAW DFT in our DFT code, with a cutoff of 570 eV (around which the plane waves fade out), the Γ point alone, Gaussian smearing of 0.02 eV and a dipole correction. Each gas is one molecule in a box, at the same cutoff. Structures were converged on r²SCAN+rVV10's own forces, to 0.03 eV/Å unless a doubt says otherwise, by our optimiser, in which a learned potential only chooses the next point. Each energy is then a single point with a search for lower electronic states, magnetic ones included. The values in HSE06-D3(BJ), rev-vdW-DF2, RPBE and ωB97M-V are such single points on r²SCAN+rVV10's structures, and not those methods' own minima or saddles. RPBE has no dispersion term, so can put a state that dispersion binds, as it does a large adsorbed molecule, far too high.", "search": "Each changed surface was searched with the potential PET-MAD-S 1.6, learned from r²SCAN without spin, with D3(BJ) added, in 432 relaxations from random starts, short hot dynamics, ligands placed anew and hops of anions. Only forms in which every ligand is whole and bonded to some metal atom or the new centre, and no other metal atom has moved by over 1.6 Å, were counted. Those counts include a deeper search, from new starts and with more moves of anions, for the surface with 1 Nb in place of its Zr atom, and 1 Cl adsorbed. Molecules' shapes and spins were searched with the learned potential OrbMol-v2. DFT relaxed the lowest one or few of each, and its own lowest is given. A lower form may exist."}, "known_errors": ["This sort of step hasn't been checked against measurements on surfaces.", "A search with twice the effort and another seed led DFT to a form of one of the changed surfaces over 0.1 eV lower in 11 of 46 repeated cases (by up to 1.33 eV). Those repeats were made without any deeper search. On halides, slabs with 1.5 to 2.1 times the atoms changed 12 cases' energies by 0.076 eV on average (2.1% of their mean size), and by at most 0.22. VASP, on the same structures and where it found the same total moments, changed 26 cases' energies by 0.035 eV on average (1.3% of their mean size), and by at most 0.18. A finer k-mesh changed 24 cases' energies by 0.007 eV on average (0.2% of their mean size), and by at most 0.08.", "With two or more ligands on the atom, one search alone can miss a far lower form. ", "Molecules and crystals passed our check of the changes between like cases, against measured or tabulated enthalpies, which include the vibrations that these energies lack. r²SCAN+rVV10's mean errors, with their shares of the enthalpies' mean size, were 0.17 eV (5%) for 19 sublimations of halides, 0.10 eV (9%) for 13 gaseous dimers and adducts, 0.31 eV (33%) for 9 gas reactions that each exchange two to four F for Cl (half of it from InF₃ alone) and 0.33 eV (35%) for 4 reactions that form gaseous acetylacetonates. In the first two groups its values mostly lie above the enthalpies. On r²SCAN+rVV10's structures the four shares were 4, 8, 50 and 52% in HSE06-D3(BJ); 11, 10, 39 and 46% in rev-vdW-DF2; 43, 42, 41 and 53% in RPBE; 4, 5, 35 and 24% in ωB97M-V.", "Energies are electronic ones, extrapolated to no smearing, with no zero-point, thermal or entropy terms and no spin–orbit coupling. They hold for this slab and coverage, and the slab's size wasn't varied for this case.", "These are differences between minima. No barrier was calculated, nor any decomposition of the ligands, and each gas is the one written molecule, though some would condense or form larger ones.", "A conversion counts from the free reagent and the bare surface, so it includes the binding of all that stays. The merely adsorbed reagent may lie far lower, so a negative value doesn't show that the oxide is etched."], "values": [{"quantity": "energy of the conversion", "definition": "[the starting surface] + NbCl₅ → [the surface with 1 Nb in place of its Zr atom, and 1 Cl adsorbed] + ZrCl₄", "eV": {"r²SCAN+rVV10": -1.17, "HSE06-D3(BJ)": -1.18, "rev-vdW-DF2": -0.99, "RPBE": -0.74, "ωB97M-V": -1.35}, "agreement": "The 4 methods with dispersion agree on the sign, and span 0.36 eV, or 31% of r²SCAN+rVV10's value. RPBE, without dispersion, has the same sign as r²SCAN+rVV10."}], "states": {"about": "All of these are r²SCAN+rVV10's, unless a key names another method. An atom's number is its place in the cell, and a bonded neighbour is any atom within about 1.3 times the sum of the covalent radii. A slab's gap and edges are those of the whole thin slab at its k-points, surface states and underside included, so they aren't the material's own. Where a molecule has no bound empty level, its LUMO is a state of its box. The dipole is the whole cell's, and is positive where its positive end is on top. Numbers differ from state to state. Positions are those of the reacting atom, its ligands and their bonded neighbours, or of the atoms around a vacancy, with the vacuum along +z.", "each": [{"state": "the starting surface", "formula": "Zr₃₆O₇₂", "bonded_neighbours_Å": {"Zr99": "O106 1.98, O75 2.00, O96 2.13, O78 2.26, O105 2.27, O102 2.28"}, "bonds_that_tie_it_to_the_surface_Å": {"Zr99": [1.98, 2.0, 2.13, 2.26, 2.27, 2.28]}, "bader_charges_e": {"Zr99": 2.65}, "gap_eV": {"r²SCAN+rVV10": 4.17, "HSE06-D3(BJ)": 5.26}, "band_edges_from_the_vacuum_eV": {"r²SCAN+rVV10": {"highest_filled": -6.88, "lowest_empty": -2.71}, "HSE06-D3(BJ)": {"highest_filled": -7.57, "lowest_empty": -2.31}}, "dipole_e_Å": 0.0, "positions_Å": "O75 -0.26 2.79 12.31; O78 -3.07 3.64 12.66; O96 0.11 5.24 13.88; Zr99 -1.19 3.55 13.91; O102 -2.42 1.66 14.27; O105 -2.34 5.45 14.36; O106 0.34 2.67 14.81"}, {"state": "NbCl₅", "formula": "NbCl₅", "bonded_neighbours_Å": {"Nb1": "Cl6 2.27, Cl4 2.27, Cl5 2.27, Cl2 2.32, Cl3 2.32"}, "bader_charges_e": {"Nb1": 2.41, "Cl6": -0.47}}, {"state": "the surface with 1 Nb in place of its Zr atom, and 1 Cl adsorbed", "formula": "NbZr₃₅O₇₂Cl", "other_starts_relaxed_by_dft_lie_higher_by_eV": [0.03, 0.09, 0.37], "bonded_neighbours_Å": {"Nb108": "O105 1.85, O75 1.86, O96 2.04, O104 2.16, O78 2.20, O101 2.20"}, "bonds_that_tie_it_to_the_surface_Å": {"Nb108": [1.85, 1.86, 2.04, 2.16, 2.2, 2.2]}, "ligands'_bonds_to_metal_atoms_Å": ["Cl: Cl109–Zr82 3.14, Cl109–Zr90 2.57, Cl109–Zr97 3.13"], "bader_charges_e": {"Nb108": 2.81, "Cl109": -0.71}, "gap_eV": {"r²SCAN+rVV10": 3.56, "HSE06-D3(BJ)": 4.6}, "band_edges_from_the_vacuum_eV": {"r²SCAN+rVV10": {"highest_filled": -7.18, "lowest_empty": -3.62}, "HSE06-D3(BJ)": {"highest_filled": -7.85, "lowest_empty": -3.24}}, "dipole_e_Å": -0.24, "positions_Å": "O75 -0.27 2.97 12.29; O78 -2.99 3.65 12.63; Zr82 1.48 1.80 13.37; Zr90 1.42 -1.60 13.48; O96 0.13 5.17 13.86; Zr97 4.46 -0.15 13.98; O101 -2.34 1.77 14.21; O104 -2.27 5.35 14.33; O105 0.17 2.68 14.77; Nb108 -1.14 3.58 13.82; Cl109 1.83 -0.32 15.67"}, {"state": "ZrCl₄", "formula": "ZrCl₄", "bonded_neighbours_Å": {"Zr1": "Cl5 2.32, Cl2 2.32, Cl4 2.32, Cl3 2.32"}, "bader_charges_e": {"Zr1": 2.35, "Cl2": -0.59, "Cl3": -0.59, "Cl4": -0.59, "Cl5": -0.59}, "homo_lumo_gap_eV": {"r²SCAN+rVV10": 5.3, "HSE06-D3(BJ)": 6.2}, "positions_Å": "Zr1 7.98 7.99 7.93; Cl2 9.73 6.72 7.08; Cl3 6.27 6.58 8.64; Cl4 8.74 9.26 9.72; Cl5 7.17 9.41 6.27"}]}, "run_times": ["r²SCAN+rVV10 relaxation in our DFT code, with the learned potential PET-MAD choosing the steps, 5 runs (108 to 109 atoms): 32 to 97 s each on 16 vCPUs (AMD EPYC, Intel Xeon, Intel Xeon 6975P-C).", "r²SCAN+rVV10 single point in our DFT code, with a search for lower electronic states, 5 runs (108 to 109 atoms): 66 to 249 s each on 16 vCPUs (AMD EPYC, AMD EPYC 9755, Intel Xeon).", "search for low forms with the learned potential PET-MAD and D3(BJ), 3 runs (109 to 111 atoms): 994 to 2,994 s each on 16 vCPUs (AMD EPYC, Intel Xeon).", "search for low forms with the learned potential PET-MAD and D3(BJ), 2 runs (108 to 111 atoms): 1,792 to 2,085 s each on 32 vCPUs (AMD EPYC, Intel Xeon).", "rev-vdW-DF2 single point in our DFT code, with a search for lower electronic states, 2 runs (108 to 109 atoms): 32 to 95 s each on 16 vCPUs (AMD EPYC, Intel Xeon).", "RPBE single point in our DFT code, with a search for lower electronic states, 2 runs (108 to 109 atoms): 24 to 54 s each on 16 vCPUs (AMD EPYC, Intel Xeon).", "HSE06-D3(BJ) single point in our DFT code, with a search for lower electronic states (108 atoms): 20 s on one H200.", "ωB97M-V single point in our DFT code, with a search for lower electronic states (108 atoms): 36 s on one H200.", "search for a molecule's low forms with the learned potential OrbMol-v2, 2 runs (5 to 6 atoms): 11 to 24 s each on 8 vCPUs (AMD EPYC, Intel Xeon).", "r²SCAN+rVV10 relaxation of a molecule in our DFT code, with the learned potential OrbMol-v2 choosing the steps, 2 runs (5 to 6 atoms): 17 to 29 s each on 16 vCPUs (AMD EPYC).", "r²SCAN+rVV10 single point of a molecule in our DFT code, with a search for lower electronic states, 2 runs (5 to 6 atoms): 36 to 67 s each on 8 vCPUs (AMD EPYC).", "rev-vdW-DF2 single point of a molecule in our DFT code, with a search for lower electronic states, 2 runs (5 to 6 atoms): 20 to 49 s each on 8 vCPUs (AMD EPYC).", "RPBE single point of a molecule in our DFT code, with a search for lower electronic states, 2 runs (5 to 6 atoms): 10 to 21 s each on 8 vCPUs (AMD EPYC).", "HSE06-D3(BJ) single point of a molecule in our DFT code, with a search for lower electronic states, 2 runs (5 to 6 atoms): 12 s each on one H200.", "ωB97M-V single point of a molecule in our DFT code, with a search for lower electronic states (6 atoms): 22 s on one H200.", "HSE06-D3(BJ) single point in our DFT code, with a search for lower electronic states (109 atoms): 674 s on 16 vCPUs (Intel Xeon).", "ωB97M-V single point in our DFT code, with a search for lower electronic states (109 atoms): 2,507 s on 16 vCPUs (AMD EPYC).", "ωB97M-V single point of a molecule in our DFT code, with a search for lower electronic states (5 atoms): 21 s on one H100."]}